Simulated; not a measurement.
{"property": "XPS core-level shifts at a defect", "host": "monoclinic HfO₂", "formula": "HfO2", "space_group": "P2_1/c", "defect": "Si on a site of Hf next to an interstitial F", "symbol": "Si_Hf–F_i(-1)", "charge": -1, "series": ["Core-level shifts of Si in monoclinic HfO₂", "Core-level shifts of F in monoclinic HfO₂", "Core-level shifts of the host's atoms around a guest on a site of Hf next to an interstitial F in monoclinic HfO₂"], "method": "Every value is calculated by DFT, and not measured, in the plane-wave PAW program VASP 6.6.1. The cell has 144 sites, on a lattice from r²SCAN in our DFT code, with one mean-value k-point, a cutoff of 410 eV and the PAW files F, Hf_sv_GW, O and Si_GW. The start is the lowest state of this charge in an earlier search of many sites, shapes and spins, in r²SCAN and HSE06. Its relaxation is in the meta-GGA r²SCAN, as a closed shell. That state's bonds, charges and core levels are used to choose at most three atoms, within 5.5 Å of the defect. On that structure, r²SCAN, the screened hybrid HSE06 and the GGA PBEsol give each one's binding energy as the difference of two total energies (ΔSCF), without and with a whole core hole. Its electron leaves the cell, the valence electrons relax, and the atoms and the other core electrons are held. The hole has no spin, and there is no spin–orbit coupling. Such an energy holds a constant of the PAW file, so only its shift is given, from a reference in the same supercell. Our own code aligns each cell with the perfect one by its far atoms' core levels, and takes out the potential of a charged defect's images, as Kumagai and Oba's point charges (Phys. Rev. B 89, 195205) in the crystal's calculated static permittivity. Bader charges are from critic2, with the smooth valence density summed in the whole density's basins, so they can differ from all-electron ones. The warm-ups start from neutral atoms' density, which in a charged cell draws a harmless warning from VASP's mixer (BRMIX).", "definitions": "A positive shift is to a higher binding energy. It's that between two peaks of one sample, with one Fermi level, in the limit of few defects. A defect that moves the Fermi level also moves all the peaks together, which isn't counted. A charged defect's own potential is counted, with no screening by free carriers or by a nearby defect of the other sign. The initial-state part is from the Kohn–Sham core level in the ground state, and the screening part is the rest, which is negative where the electrons screen the hole better than at the reference. The final state is the one that an SCF with a closed shell reached, and there are no satellites, widths or intensities. Few atoms lie beside a dilute defect, so a shift doesn't show that its peak could be seen. A small v is a vacancy.", "lab_check": "This method missed its lab check, whose mark was a mean miss of 25%. On 36 shifts of a host's atom with one or two known bonds changed, r²SCAN's mean miss was 0.63 eV, or 56% of the measured shifts' mean size (59% in HSE06 and 52% in PBEsol). Of the 34 that were measured at 0.3 eV or more, it gave 33 the right sign and 1 almost no shift, but it gave the smaller shift of Si–H in silicon the wrong sign. All are lines of O, C, Si, Ge or As, so no metal's line was checked, and none was measured at a lone defect in a bulk crystal. They are of the same bond at a surface, at an interface or in a film, where its strain, screening and charge differ. Our shift was too large in 13 of the 14 where our defect was charged (mostly O–H), and too small in 15 of the 22 where it was neutral. On 6 shifts between two forms of a guest, mostly in heavily doped or implanted samples, r²SCAN's mean miss was 2.55 eV (89%), with every sign right. Most of that miss is from two shifts in SiO₂ between forms of opposite charge, which it made about 2.5 times too large.", "known_error": "In our tests in r²SCAN, a cell about twice as large moved 35 shifts at 16 charged defects by a mean 0.02 eV (1.5% of their mean size) and at most 0.08, and 12 shifts at 6 neutral ones by a mean 0.04 eV (6%) and at most 0.15, at a deep defect in silicon. A cutoff of 600 eV with harder PAW files for the light elements moved 20 shifts by a mean 0.01 eV (0.7%). Like atoms' core levels in the perfect cells differ by up to 0.04 eV, and mostly by under 0.01, so a shift of under 0.1 eV means little. Searching 61 defects again, with three times the random moves, found a lower state at 7 of their 183 stable charges (4%).", "notes": ["In our tests on a few gas molecules, the frozen core of this PAW file for Si made Si 2p shifts about 10% larger than all-electron ΔSCF's in PySCF with bonds to F or Cl, and about 20% with bonds to O."], "lines": [{"line": "Si 2p", "atom": "Si1", "which": "the defect's own Si", "neighbours_in_r²SCAN": "1 F at 1.54 Å, 3 O at 1.60 to 1.63 Å and 1 Hf at 2.81 Å", "Bader_charge_in_r²SCAN_e": 3.21, "against": "the line of Si_Hf(0) in the same crystal", "shift_eV": {"r²SCAN": -0.42, "HSE06": -0.46, "PBEsol": -0.42}, "agreement_between_methods": "The three methods agree on the sign. They span 0.04 eV, or 9% of their mean size.", "parts_in_r²SCAN_eV": {"initial_state": -0.78, "screening": 0.36}, "alignment_and_images_included_in_r²SCAN_eV": -0.13, "reference_sites_in_r²SCAN": [{"neighbours": "4 O at 1.64 to 1.73 Å", "Bader_charge_e": 3.15}]}, {"line": "F 1s", "atom": "F2", "which": "the defect's own F", "neighbours_in_r²SCAN": "1 Si at 1.54 Å", "Bader_charge_in_r²SCAN_e": -0.86, "against": "the line of F_O(+1) in the same crystal", "shift_eV": {"r²SCAN": -0.84, "HSE06": -0.87, "PBEsol": -0.75}, "agreement_between_methods": "The three methods agree on the sign. They span 0.12 eV, or 15% of their mean size.", "parts_in_r²SCAN_eV": {"initial_state": -1.53, "screening": 0.69}, "alignment_and_images_included_in_r²SCAN_eV": -0.38, "reference_sites_in_r²SCAN": [{"neighbours": "3 Hf at 2.15 to 2.28 Å and 6 O at 2.48 to 2.77 Å", "Bader_charge_e": -0.79}]}, {"line": "O 1s", "atom": "O3", "which": "the O whose bonds the defect changes most, or one of several such, which is on or near a site of its own, 1.6 Å from the nearest part of the defect", "neighbours_in_r²SCAN": "1 Si at 1.60 Å and 2 Hf at 2.11 to 2.21 Å", "Bader_charge_in_r²SCAN_e": -1.5, "against": "the line of O on the same kind of site in the perfect crystal", "shift_eV": {"r²SCAN": 1.37, "HSE06": 1.38, "PBEsol": 1.26}, "shift_from_the_mean_line_of_all_its_sites_eV": {"r²SCAN": 1.13, "HSE06": 1.12, "PBEsol": 1.03}, "agreement_between_methods": "The three methods agree on the sign. They span 0.12 eV, or 9% of their mean size.", "parts_in_r²SCAN_eV": {"initial_state": 0.72, "screening": 0.65}, "alignment_and_images_included_in_r²SCAN_eV": -0.19, "reference_sites_in_r²SCAN": [{"share": 0.5, "neighbours": "4 Hf at 2.14 to 2.25 Å", "Bader_charge_e": -1.35, "shift_from_the_mean_eV": 0.24}, {"is_this_atom's": true, "share": 0.5, "neighbours": "3 Hf at 2.04 to 2.14 Å", "Bader_charge_e": -1.29, "shift_from_the_mean_eV": -0.24}]}], "structure_in_r²SCAN": {"shape": "One Si lies 0.91 Å from a 7-fold site of Hf, with 1 F at 1.54 Å, 3 O at 1.60 to 1.63 Å and 1 Hf at 2.81 Å. One F lies 0.64 Å from a 7-fold site of Hf, with 1 Si at 1.54 Å and 7 O at 2.24 to 2.62 Å. Those two atoms are 1.54 Å apart.", "largest_force_eV_per_Å": 0.03, "triplet_above_the_closed_shell_at_this_structure_and_k_point_eV": 4.7, "nearest_and_most_shifted_atoms": {"columns": "atom, x, y and z (Å from the defect's middle), Bader charge (e), and initial-state shift (eV; F 1s, Hf 4f, O 1s and Si 2p) from its own site in the perfect crystal, or for one of the defect's own atoms from its reference", "rows": ["Si1 0.721 0.200 0.176 +3.21 -0.78", "F2 -0.721 -0.200 -0.176 -0.86 -1.53", "O3 1.130 1.405 -0.793 -1.50 +0.72", "O4 1.730 -1.051 0.184 -1.50 +0.78", "O5 0.752 0.657 1.738 -1.50 +0.74", "O6 -0.895 -1.797 -1.741 -1.26 -1.05", "O7 -1.413 -1.862 1.277 -1.27 -0.92", "O8 -1.380 1.160 -1.958 -1.28 -0.95", "O9 -1.938 1.273 1.179 -1.29 -0.99", "Hf10 2.489 -0.573 2.215 +2.61 +0.12", "Hf11 -2.308 -2.648 -0.497 +2.66 -0.32", "O12 3.441 1.035 0.912 -1.36 +0.00", "O13 -3.527 -1.160 0.228 -1.28 -0.38", "Hf14 -2.740 -0.511 2.102 +2.66 -0.37", "Hf15 -2.284 2.447 -0.489 +2.66 -0.29", "Hf16 -1.869 -0.527 -3.102 +2.65 -0.34", "O17 -3.219 -1.901 -2.343 -1.28 -0.54"]}, "references": {"F_O(+1)": "One F lies on a 3-fold site of O, with 3 Hf at 2.15 to 2.28 Å and 6 O at 2.48 to 2.77 Å. The site of O that holds F is of kind 2 of 2, which has 3 Hf at 2.04 to 2.14 Å in the perfect crystal.", "Si_Hf(0)": "One Si lies 0.52 Å from a 7-fold site of Hf, with 4 O at 1.64 to 1.73 Å."}, "primitive_cell_Å": ["5.1136 0.0000 -0.0068", "0.0000 5.1816 0.0000", "-0.8647 0.0000 5.2237"], "supercell_matrix": [[-1, 2, -1], [1, 2, 1], [2, -1, -1]], "nearest_image_Å": 12.4}, "run_times": ["r²SCAN relaxation in VASP, with core levels and a triplet's single point, 2 runs (144 to 145 atoms): 533 to 990 s each on 16 vCPUs (AMD EPYC, Intel Xeon).", "r²SCAN relaxation of the perfect cell in VASP, with core levels and Bader charges (144 atoms): 341 s on 16 vCPUs (AMD EPYC).", "r²SCAN relaxation in VASP, with core levels, a triplet's single point and Bader charges (144 atoms): 707 s on 16 vCPUs (AMD EPYC).", "r²SCAN single point in VASP, and its Bader charges in critic2, 4 runs (144 to 145 atoms): 196 to 397 s each on 16 vCPUs (AMD EPYC, Intel Xeon).", "r²SCAN single points without a core hole and with each, in VASP, from a semilocal warm-up, 4 runs (144 to 145 atoms): 379 to 942 s each on 16 vCPUs (AMD EPYC, Intel Xeon).", "HSE06 single point without a core hole, in VASP, from a semilocal warm-up, 4 runs (144 to 145 atoms): 1,096 to 2,164 s each on 16 vCPUs (AMD EPYC, Intel Xeon).", "HSE06 single point with a core hole, in VASP, from a semilocal warm-up, 7 runs (144 to 145 atoms): 1,254 to 2,163 s each on 16 vCPUs (AMD EPYC, Intel Xeon).", "PBEsol single points without a core hole and with each, in VASP, from a semilocal warm-up, 4 runs (144 to 145 atoms): 199 to 549 s each on 16 vCPUs (AMD EPYC, Intel Xeon).", "PBEsol single point without a core hole, in VASP, from a semilocal warm-up (144 atoms): 222 s on 16 vCPUs (AMD EPYC)."]}